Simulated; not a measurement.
{"formula": "Li4FeSbO6", "space_group": "C2", "property": "Bader charges", "method": {"name": "r²SCAN+U (U = 2.5 eV on Fe), with Bader's analysis of the density", "program": "our DFT code", "known_error": "In our tests on over 100 crystals, our DFT code's and VASP's mean charges of an element differed by 0.01 e in the median, and by about 0.3 e at most, in perchlorates, where our DFT code's match a calculation with all the electrons."}, "notes": ["A Bader charge is not an oxidation state: in a salt it's usually smaller, and in an alloy it also counts how the atoms share the space.", "Our own script averages the atoms' charges, and gives any maximum of the density on a bond between two like atoms of a non-metal or metalloid to those atoms.", "The values leave out spin–orbit coupling.", "The remaining notes are on the crystal's structure and ground state.", "In our tests on oxides, the gap in r²SCAN with a U missed measured ones by 0.5 eV on average, and was about as often too wide as too narrow.", "r²SCAN+U can choose the wrong magnetic order, or give one to a crystal that really has none."], "values": {"mean_charges_e": {"Li": 0.9, "Fe": 1.89, "Sb": 3.01, "O": -1.42}, "mean_basin_volumes_Å3": {"Li": 3.0, "Fe": 7.5, "Sb": 8.7, "O": 13.9}}, "structure": {"cell": {"a": 5.173, "b": 8.922, "c": 5.151, "beta": 109.9}, "sites": [["Li", "2a", 0, 0, 0], ["Li", "2a", 0, 0.3187, 0], ["Li", "2a", 0, 0.6673, 0], ["Li", "2b", 0, 0.1607, 0.5], ["Fe", "2b", 0, 0.829, 0.5], ["Sb", "2b", 0, 0.4942, 0.5], ["O", "4c", 0.2242, 0.6578, 0.7348], ["O", "4c", 0.2407, 0.4865, 0.2714], ["O", "4c", 0.2503, 0.8392, 0.2677]], "relaxed_in": "r²SCAN+U (U = 2.5 eV on Fe)", "starting_structure": "a calculated one from the Open Quantum Materials Database"}, "ground_state": {"method": "r²SCAN+U", "program": "our DFT code", "energy_above_hull_meV_per_atom": 0, "magnetic_order": "antiferromagnetic"}, "run_times": {"this_property": ["Our DFT code, r²SCAN+U single point with Bader charges (24 atoms, 180 k-points, spin-polarised): 64 s on 16 vCPUs (Intel Xeon)."]}}